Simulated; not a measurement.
{"formula": "La3Ir4Zn4", "space_group": "Immm", "property": "orbital make-up of the electronic states", "method": {"name": "r²SCAN, with Löwdin's projections of the states", "program": "our DFT code", "known_error": "In our tests on 61 crystals, our DFT code and VASP agreed within 0.05 eV on a centre and 1 point on a share nine times in ten, but another choice of orbitals often changes a share by 10 to 60% of itself, and typically moves a centre by 0.1 eV, or by 0.3 for an early metal's d and 0.7 for a metal's p."}, "notes": ["Our DFT code projects the states on free atoms' orbitals, made orthogonal by Löwdin's method, and our own script averages over energy, so counts and shares are approximate.", "A shell's centre is the mean energy of the middle 80% of its filled states, over all its element's atoms, and its marks are the means around their 10% and 90% points. Its count includes its share of the bonds, so a formally empty shell has one too.", "In our tests against measurement (in arXiv:1505.05245 and arXiv:2007.11150), r²SCAN put the d states of Zn and Cd 1.6 to 3.2 eV too high.", "Energies are from the Fermi level, and states are counted down to −12 eV, or −17 for La 5d and Zn 3d. A shell may have gaps between its marks, so its centre is a mean and needn't be a level. Weight in a distant band can pull a mark far out, and the centre too.", "Densities of states are of both spins, and are converged to about 5%, except beside narrow peaks and in dips. Those at the Fermi level are averaged over about 0.1 eV, so beside a steep edge they take in its tail.", "The rest of the states lies in shells that aren't named, such as most elements' outer s, or in no orbital, as between the atoms. Most metals' empty p shells aren't projected on, so their neighbours' counts and shares take in part of that weight.", "The d shell of La is wide enough to take in part of the neighbours' states, so its weight in the filled states and at the Fermi level can be too high.", "The f shell of La is empty in the free atom, so its count is mixed in from other states, and its weight in the filled states and at the Fermi level depends much on the projection.", "These states are calculated without spin–orbit coupling, which would split Ir 5d."], "structure": {"cell": {"a": 4.222, "b": 7.222, "c": 14.228}, "sites": [["La", "2a", 0, 0, 0], ["La", "4j", 0.5, 0, 0.37], ["Ir", "4h", 0, 0.18, 0.5], ["Ir", "4i", 0, 0, 0.2174], ["Zn", "8l", 0, 0.3124, 0.3297]], "relaxed_in": "r²SCAN", "starting_structure": "a calculated one from the Alexandria database"}, "values": {"filled_shells": {"La 5d": {"electrons_per_atom": 2.4, "centre_eV": -2.92, "lower_mark_eV": -5.7, "upper_mark_eV": -0.7}, "La 4f": {"electrons_per_atom": 0.2, "centre_eV": -1.89, "lower_mark_eV": -4.0, "upper_mark_eV": -0.5}, "Ir 5d": {"electrons_per_atom": 8.3, "centre_eV": -2.27, "lower_mark_eV": -4.0, "upper_mark_eV": -1.1}, "Zn 3d": {"electrons_per_atom": 9.9, "centre_eV": -7.2, "lower_mark_eV": -7.5, "upper_mark_eV": -6.8}}, "states_at_the_fermi_level_per_eV_per_atom": 0.38, "mean_states_per_eV_per_atom_in_ranges_from_the_fermi_level": {"−1.5 to 0 eV": 0.69, "−0.3 to 0 eV": 0.32, "0 to 0.3 eV": 0.42, "0 to 1.5 eV": 0.61}, "shares_at_the_fermi_level_percent": {"Ir 5d": 36, "La 5d": 26, "La 4f": 5, "Zn 3d": 1, "the rest": 32}, "states_at_the_fermi_level_per_eV_per_atom_of_its_element": {"La 5d": 0.37, "La 4f": 0.067, "Ir 5d": 0.37, "Zn 3d": 0.01}}, "ground_state": {"method": "r²SCAN", "program": "our DFT code", "energy_above_hull_meV_per_atom": 62, "magnetic_order": "none"}, "notes_on_the_results": {"notes": ["Within 1.5 eV of the Fermi level the density of states, per eV and atom and averaged over about 0.1 eV, is highest (1.53) at the lower end of that range. Within 1.5 eV of the Fermi level it is lowest (0.30) at −0.20 eV."]}, "run_times": {"this_property": ["Our DFT code, r²SCAN single point with density of states (11 atoms, 9×9×9 k-mesh, 16×16×16 k-mesh for the density of states): 78 s on 16 vCPUs (AMD EPYC)."]}}